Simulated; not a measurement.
{"formula": "Sn6SbSe3S2", "space_group": "C2/m", "property": "relaxed structure and formation energy", "method": {"name": "r²SCAN+rVV10", "program": "dft"}, "notes": ["A learned potential took the relaxation's first steps, and DFT finished it. No distortion of lower symmetry was looked for, except any that an order of spins or orbitals brings, so the crystal may be unstable against one.", "The values with spin–orbit coupling rest on a further run, with no atom moved. All the others leave it out.", "The hull is built from a list of measured and predicted phases of these elements, in the same method. Most of those were relaxed by a learned potential and then loosely by DFT, which in a few left the potential's cell as it was.", "The states at the Fermi level are averaged over about 0.1 eV.", "A label such as Sn1 counts that element's sites, in the structure's order.", "Our list of phases has no other structure of this formula, so none was compared."], "structure": {"cell": {"a": 7.194, "b": 12.756, "c": 7.268, "beta": 109.3}, "sites": [["Sn", "4i", 0.2516, 0, 0.7417], ["Sn", "8j", 0.2476, 0.3289, 0.7603], ["Sb", "2a", 0, 0, 0], ["Se", "2d", 0, 0.5, 0.5], ["Se", "4h", 0, 0.1554, 0.5], ["S", "4g", 0, 0.3249, 0]], "relaxed_in": "r²SCAN+rVV10", "before_relaxation": {"source": "a calculated one from the Alexandria database", "space_group": "C2/m", "cell": {"a": 7.302, "b": 12.903, "c": 7.328, "beta": 109.17}, "sites": [["Sn", "4i", 0.2517, 0, 0.7406], ["Sn", "8j", 0.2479, 0.3279, 0.7611], ["Sb", "2a", 0, 0, 0], ["Se", "2d", 0, 0.5, 0.5], ["Se", "4h", 0, 0.1562, 0.5], ["S", "4g", 0, 0.3255, 0]]}}, "values": {"formation_energy_eV_per_atom": -0.329, "energy_above_hull_meV_per_atom": 87, "cohesive_energy_eV_per_atom": 3.48, "band_gap_eV": 0.0, "states_at_fermi_level_per_eV_per_atom": 0.27, "unenhanced_sommerfeld_coefficient_mJ_per_K2_per_mol_of_atoms": 0.64, "density_g_per_cm3": 5.99, "volume_Å3_per_atom": 26.23, "magnetic_order": "none", "formation_energy_with_spin_orbit_eV_per_atom": -0.32, "band_gap_with_spin_orbit_eV": 0.0, "states_at_fermi_level_with_spin_orbit_per_eV_per_atom": 0.28, "dimensions_of_bonding": 3, "is_polar": false, "nearest_neighbours_Å": {"Sn–S": 2.84, "Sn–Se": 2.86, "Sn–Sb": 3.0}, "neighbours": {"Sn1": "3 Se (2 at 2.86 and 1 at 2.89 Å), 1 Sb at 3.01 Å and 2 S at 3.08 Å", "Sn2": "2 S at 2.84 and 2.87 Å, 1 Sb at 3.00 Å and 3 Se (1 at 3.03, 1 at 3.05 and 1 at 3.07 Å)", "Sb": "6 Sn (4 at 3.00 and 2 at 3.01 Å) [octahedron, angles 87 to 93°]", "Se1": "6 Sn (2 at 2.89 and 4 at 3.05 Å)", "Se2": "6 Sn (2 at 2.86, 2 at 3.03 and 2 at 3.07 Å)", "S": "6 Sn (2 at 2.84, 2 at 2.87 and 2 at 3.08 Å)"}, "lowest_mixture_of_other_formulas": [{"formula": "SnSe", "space_group": "Pnma", "share_of_atoms": 0.5, "formation_energy_eV_per_atom": -0.478, "structure_is_from": "the Materials Project"}, {"formula": "SnS", "space_group": "Pnma", "share_of_atoms": 0.333, "formation_energy_eV_per_atom": -0.522, "structure_is_from": "the Materials Project"}, {"formula": "SnSb", "space_group": "C2/m", "share_of_atoms": 0.167, "formation_energy_eV_per_atom": -0.014, "structure_is_by_analogy": true}], "energy_above_that_mixture_meV_per_atom": 87}, "notes_on_the_results": {"notes": ["Through its 3 Se and 2 S, each Sn shares edges with 8 Sn, and corners with 9 Sn (Sn–S/Se–Sn 90 to 180°). That count leaves out Sb.", "The formation energy is relative to grey Sn, rhombohedral Sb, trigonal Se and orthorhombic S₈.", "No moments survive from a start with parallel spins."], "on_the_method": {"known_error": "On compounds with a large volume per atom in our tests, it missed measured formation enthalpies by 0.06 eV per atom and volumes by 1.7% on average. Its competing phases and elements may have used any of our builds. Put on one zero, their energies agreed within 0.13 meV per atom in nine of ten, but about one magnetic run in fifty ended in another state."}}, "run_times": {"relaxation_and_ground_state": ["The learned potential PET-MAD, first guess at the structure, which DFT may not use (12 atoms): 13 s on 4 vCPUs (AMD EPYC).", "r²SCAN+rVV10 single point (12 atoms, 40 k-points, spin-polarised): 19 s on 4 vCPUs (AMD EPYC).", "r²SCAN+rVV10 single point, 3 runs (12 atoms): from 6 s (5×5×5 k-mesh, light settings) to 14 s (288 k-points) on 16 vCPUs (AMD EPYC), summing to 30 s.", "r²SCAN+rVV10 relaxation, 2 runs (12 atoms): 13 s (5×5×5 k-mesh, 6 steps) and 25 s (288 k-points, 5 steps) on 16 vCPUs (AMD EPYC).", "r²SCAN+rVV10 single point with band energies (12 atoms, 160 k-points, bands at 241 k-points): 17 s on 16 vCPUs (AMD EPYC).", "r²SCAN+rVV10 single point with density of states (12 atoms, 4×4×4 k-mesh, 8×8×8 k-mesh for the density of states): 13 s on 16 vCPUs (AMD EPYC).", "r²SCAN+rVV10+SOC single point with density of states (12 atoms, 4×4×4 k-mesh, 8×8×8 k-mesh for the density of states): 38 s on 16 vCPUs (AMD EPYC).", "Together these used 38 vCPU-minutes."]}}